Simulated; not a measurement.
{"formula": "Yb3Pd", "space_group": "Pnma", "property": "relaxed structure and formation energy", "method": {"name": "r²SCAN", "program": "our DFT code", "known_error": "On alloys and other crystals with few anions or none in our tests, it missed measured formation enthalpies by 0.05 eV per atom and volumes by 1.5% on average. Its competing phases and elements may have used any of our builds. Put on one zero, their energies agreed within 0.13 meV per atom in nine of ten, but about one magnetic run in fifty ended in another state."}, "notes": ["A learned potential took the relaxation's first steps, and DFT finished it. No distortion of lower symmetry was looked for, except any that an order of spins or orbitals brings, so the crystal may be unstable against one.", "The hull is built from a list of measured and predicted phases of these elements, in the same method. Most of those were relaxed by a learned potential and then loosely by DFT, which in a few left the potential's cell as it was.", "In our tests the cohesive energies of 22 transition metals missed by 0.4 eV per atom on average, and a compound carries its elements' errors in proportion.", "The states at the Fermi level are averaged over about 0.1 eV.", "A label such as Yb1 counts that element's sites, in the structure's order.", "The formation energy is relative to fcc Yb and fcc Pd (ferromagnetic in r²SCAN, unlike the real metal; the moments lower that metal by about 10 meV per Pd atom).", "Our list of phases has no other structure of this formula, so none was compared.", "r²SCAN binds trivalent Yb too weakly, by about 0.6 eV for each Yb atom beyond its usual error, and divalent YbCl₂ by 0.4, in our tests against measurement. It also puts Yb's filled 4f levels too high, which narrows the gap of a compound of divalent Yb or closes it."], "caution": "Some of these results are doubtful; see the notes after them.", "values": {"formation_energy_eV_per_atom": -0.516, "energy_above_hull_meV_per_atom": 0, "cohesive_energy_eV_per_atom": 3.06, "band_gap_eV": 0.0, "states_at_fermi_level_per_eV_per_atom": null, "unenhanced_sommerfeld_coefficient_mJ_per_K2_per_mol_of_atoms": null, "density_g_per_cm3": 9.27, "volume_Å3_per_atom": 28.0, "magnetic_order": null, "formation_energy_with_spin_orbit_eV_per_atom": -0.528, "band_gap_with_spin_orbit_eV": 0.0, "states_at_fermi_level_with_spin_orbit_per_eV_per_atom": null, "dimensions_of_bonding": 3, "is_polar": false, "nearest_neighbours_Å": {"Yb–Pd": 2.85}, "neighbours": {"Yb1": "2 Pd at 2.85 and 2.91 Å (138° apart) and 8 Yb (2 at 3.58, 4 at 3.65 and 2 at 3.72 Å)", "Yb2": "3 Pd (1 at 2.92, 1 at 2.97 and 1 at 3.25 Å) and 8 Yb at 3.52 to 3.72 Å", "Pd": "8 Yb at 2.85 to 3.25 Å"}, "lowest_mixture_of_other_formulas": [{"formula": "Yb5Pd2", "space_group": "C2/c", "share_of_atoms": 0.875, "formation_energy_eV_per_atom": -0.583, "structure_is_from": "the Materials Project"}, {"formula": "Yb", "space_group": "Im-3m", "share_of_atoms": 0.125, "formation_energy_eV_per_atom": -0.024, "lies_below_the_elements_reference": true, "structure_is_from": "the Materials Project"}], "energy_above_that_mixture_meV_per_atom": -3}, "structure": {"cell": {"a": 7.525, "b": 9.383, "c": 6.346}, "sites": [["Yb", "4c", 0.0349, 0.25, 0.1334], ["Yb", "8d", 0.1757, 0.0616, 0.6583], ["Pd", "4c", 0.3799, 0.25, 0.9462]], "relaxed_in": "r²SCAN", "before_relaxation": {"source": "a calculated one from the Materials Project", "space_group": "Pnma", "cell": {"a": 7.57, "b": 9.694, "c": 6.514}, "sites": [["Yb", "4c", 0.0401, 0.25, 0.1406], ["Yb", "8d", 0.1722, 0.0666, 0.6634], ["Pd", "4c", 0.3804, 0.25, 0.9512]]}}, "notes_on_the_results": {"notes": ["The values with spin–orbit coupling rest on a further run, with no atom moved. All the others leave it out. In our tests on six compounds, our DFT code and VASP differed by 0.01 eV per atom on average in the coupling's effect on the formation energy. The coupling's change in the states at the Fermi level is only rough, above all near a band's edge, since its tetrahedra aren't corrected for the bands' curvature. The states vary steeply with energy near the Fermi level, so their average can be far from the density at that level itself.", "The relaxed crystal is itself among the listed phases, one from the Materials Project, and the Materials Project or the COD lists a sample in its space group.", "No lower state came from starting with parallel or opposed spins.", "Spin–orbit coupling's change in the states at the Fermi level is so large that it may come from a sharp peak in the density of states, and is then unreliable."]}, "run_times": {"relaxation_and_ground_state": ["Our DFT code, r²SCAN single point, 2 runs (16 atoms): 26 s (72 k-points, light settings) and 65 s (24 k-points, spin-polarised) on 4 vCPUs (AMD EPYC).", "Our DFT code, r²SCAN single point, 10 runs (16 atoms): from 13 s to 43 s (both of those: 72 k-points, spin-polarised, light settings) on 16 vCPUs, summing to 4.1 min.", "Our DFT code, r²SCAN relaxation, 2 runs (16 atoms): 19 s (90 k-points, 3 steps) and 28 s (72 k-points, 6 steps) on 16 vCPUs (AMD EPYC).", "Our DFT code, r²SCAN single point with band energies (16 atoms, 120 k-points, bands at 116 k-points): 43 s on 16 vCPUs (AMD EPYC).", "Our DFT code, r²SCAN single point with density of states (16 atoms, 54 k-points, 432-point k-mesh for the density of states): 30 s on 16 vCPUs (AMD EPYC).", "Our DFT code, r²SCAN+SOC single point with density of states (16 atoms, 54 k-points, 432-point k-mesh for the density of states): 94 s on 16 vCPUs (AMD EPYC).", "Together these used 2.1 vCPU-hours."]}}